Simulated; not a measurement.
{"formula": "Sr2EuTaO6", "space_group": "R-3", "property": "magnetic ground state among collinear orders", "method": {"name": "r²SCAN", "program": "dft", "known_error": "On compounds whose moments are Eu's in our tests, it told rightly whether a magnet has a net moment or is an antiferromagnet in 40 of 65, gave a net moment to 25 of the 51 antiferromagnets, and gave moments to all 6 that have no magnetic order. Its competing phases and elements may have used any of our builds. Put on one zero, their energies agreed within 0.13 meV per atom in nine of ten, but about one magnetic run in fifty ended in another state."}, "notes": ["The moments are spins alone, and a site's is that within a sphere whose radius is about 0.4 of its atom's shortest bond.", "The values with spin–orbit coupling rest on a further run, with no atom moved and the spins started along c. All the others leave it out.", "r²SCAN puts Eu's filled 4f levels too high, which narrows the gap of a compound of divalent Eu or closes it, and its volume can be 5% too small. It also binds trivalent Eu too weakly, by about 0.6 eV for each Eu atom beyond its usual error, in our test against measurement.", "Beside the open 4f shell of trivalent Ce, Eu or Yb, the gap in r²SCAN usually opens at the 4f levels, and was 4 to 8 times too narrow in our tests on five oxides."], "caution": "Some of these results are doubtful; see the notes after them.", "values": {"magnetic_order": "ferromagnetic", "kind_of_order_is_decided_in_this_method": false, "net_moment_μB_per_formula_unit": 6.0, "magnetisation_T": 0.48, "site_moments_μB": {"Eu": 5.92}, "with_spin_orbit": {"sizes_of_spin_moments_μB": {"Eu": 5.89}, "net_spin_moment_μB_per_formula_unit": 5.98}, "without_it_on_the_same_k_points": {"sizes_of_spin_moments_μB": {"Eu": 5.92}, "net_spin_moment_μB_per_formula_unit": 6.0}, "list_of_orders": [{"order": "parallel spins", "energy_meV_per_magnetic_atom": 0}, {"order": "spins opposed in 2/3 of the Eu–Eu pairs at 5.84 Å", "energy_meV_per_magnetic_atom": 0.6}, {"order": "spins opposed in 1/3 of the Eu–Eu pairs at 5.84 Å", "energy_meV_per_magnetic_atom": 1.2}, {"order": "spins opposed in all of the Eu–Eu pairs at 5.84 Å", "energy_meV_per_magnetic_atom": 1.6}]}, "structure": {"cell": {"a": 5.955, "c": 14.172}, "sites": [["Sr", "6c", 0, 0, 0.2578], ["Eu", "3a", 0, 0, 0], ["Ta", "3b", 0, 0, 0.5], ["O", "18f", 0.0315, 0.4346, 0.2479]], "relaxed_in": "r²SCAN", "starting_structure": "a calculated one, made by putting other elements into a structure from the Materials Project or the Crystallography Open Database and relaxing it with the learned potential PET-OMat"}, "ground_state": {"method": "r²SCAN", "program": "dft", "energy_above_hull_meV_per_atom": 11}, "notes_on_the_results": {"notes": ["By their coarse meshes of k-points, the list's energies can be several meV off.", "The crystal lies 11 meV per atom above another structure of this formula, one built by analogy with a form of Sr₂NdTaO₆, in space group P2_1/c.", "Its Eu has a moment of about 6 μB, which marks it as trivalent, or nearly so. The real trivalent ion has no moment in its ground state, since its orbital moment, which is left out here, cancels its spin. r²SCAN also puts its one empty majority-spin 4f level at or just above the Fermi level, which closes any real gap or makes it far too narrow.", "The magnetic order is undecided, since the lowest states are too close to rank with confidence. One of them has opposed spins and no net moment, and the values are for another.", "This is the lowest state found from four collinear starts. The list's distances and energies, per Eu, are from rougher runs with fewer k-points, on the structure relaxed from parallel spins. With the full k-points, and relaxed only where that promised a gain, the best other state lies 0.6 meV per Eu higher. In the rougher runs, an opposed order at +1.6 meV per Eu has a gap in r²SCAN that is 0.16 eV wider than parallel spins'."]}}